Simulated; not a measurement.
{"formula": "C12H20N12Na2NiO18", "space_group": "P-1", "property": "Bader charges", "method": {"name": "r²SCAN+rVV10, with Bader's analysis of the density", "program": "our DFT code", "known_error": "In our tests on over 100 crystals, our DFT code's and VASP's mean charges of an element differed by 0.01 e in the median, and by about 0.3 e at most, in perchlorates, where our DFT code's match a calculation with all the electrons."}, "notes": ["Sites are numbered by element in the order of the structure's list, and are given only where an element's atoms differ by 0.05 e or more.", "A Bader charge is not an oxidation state: in a salt it's usually smaller, and in an alloy it also counts how the atoms share the space.", "Our own script averages the atoms' charges, and gives any maximum of the density on a bond between two like atoms of a non-metal or metalloid to those atoms.", "The remaining notes are on the crystal's structure and ground state.", "The gap in r²SCAN+rVV10 is typically 20 to 30% too narrow, by our tests."], "structure": {"cell": {"a": 6.524, "b": 10.262, "c": 10.309, "alpha": 61.71, "beta": 82.42, "gamma": 72.71}, "sites": [["Na", "2i", 0.2372, 0.4718, 0.5978], ["Ni", "1a", 0, 0, 0], ["C", "2i", 0.0512, 0.6715, 0.8033], ["C", "2i", 0.1061, 0.0825, 0.1978], ["C", "2i", 0.1017, 0.7121, 0.0087], ["C", "2i", 0.3221, 0.9352, 0.6095], ["C", "2i", 0.4722, 0.2684, 0.1882], ["C", "2i", 0.4846, 0.6935, 0.6043], ["O", "2i", 0.0025, 0.3264, 0.6055], ["O", "2i", 0.0847, 0.5886, 0.7438], ["O", "2i", 0.1838, 0.6596, 0.1312], ["O", "2i", 0.2173, 0.9482, 0.2624], ["O", "2i", 0.2073, 0.0695, 0.5438], ["O", "2i", 0.2716, 0.0042, 0.9207], ["O", "2i", 0.3961, 0.3272, 0.0616], ["O", "2i", 0.4211, 0.2515, 0.8221], ["O", "2i", 0.4858, 0.3891, 0.4556], ["N", "2i", 0.0147, 0.1396, 0.0642], ["N", "2i", 0.0665, 0.1782, 0.2622], ["N", "2i", 0.1296, 0.6209, 0.9406], ["N", "2i", 0.361, 0.8415, 0.5426], ["N", "2i", 0.4066, 0.878, 0.7443], ["N", "2i", 0.4309, 0.3569, 0.2607], ["H", "2i", 0.0663, 0.7003, 0.2992], ["H", "2i", 0.0643, 0.2303, 0.6003], ["H", "2i", 0.1244, 0.135, 0.3682], ["H", "2i", 0.2276, 0.5091, 0.9903], ["H", "2i", 0.314, 0.1007, 0.8869], ["H", "2i", 0.3, 0.8841, 0.4379], ["H", "2i", 0.3223, 0.9629, 0.8461], ["H", "2i", 0.3378, 0.4698, 0.2103], ["H", "2i", 0.435, 0.2695, 0.905], ["H", "2i", 0.4343, 0.8007, 0.1937]], "relaxed_in": "r²SCAN+rVV10", "starting_structure": "a measured one from the Crystallography Open Database"}, "values": {"mean_charges_e": {"Na": 0.91, "Ni": 1.07, "C": 1.99, "O": -1.25, "N": -1.34, "H": 0.6}, "charges_of_unlike_sites_e": {"C1": 2.02, "C2": 1.98, "C3": 1.98, "C4": 1.95, "C5": 1.94, "C6": 2.04, "O1": -1.25, "O2": -1.26, "O3": -1.25, "O4": -1.26, "O5": -1.26, "O6": -1.22, "O7": -1.27, "O8": -1.23, "O9": -1.28, "N1": -1.29, "N2": -1.35, "N3": -1.35, "N4": -1.35, "N5": -1.32, "N6": -1.35, "H1": 0.62, "H2": 0.62, "H3": 0.54, "H4": 0.54, "H5": 0.65, "H6": 0.54, "H7": 0.64, "H8": 0.54, "H9": 0.63, "H10": 0.62}, "mean_basin_volumes_Å3": {"Na": 8.5, "Ni": 11.6, "C": 3.8, "O": 17.5, "N": 12.6, "H": 2.0}}, "ground_state": {"method": "r²SCAN+rVV10", "program": "our DFT code", "energy_above_hull_meV_per_atom": 21, "magnetic_order": "none"}, "notes_on_the_results": {"notes": ["The remaining notes are on the crystal's structure and ground state.", "Its volume ends 7% smaller than in the measured structure from which it began. The calculation leaves out thermal and zero-point expansion."]}, "run_times": {"this_property": ["Our DFT code, r²SCAN+rVV10 single point with Bader charges (65 atoms, 80 k-points): 48 s on 16 vCPUs (AMD EPYC)."]}}